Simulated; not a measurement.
{"formula": "FrAgPuS3", "space_group": "Cmcm", "property": "relaxed structure and formation energy", "method": {"name": "r²SCAN+rVV10", "program": "dft", "known_error": "On compounds of Pa to Cm in our tests, with or without rVV10, it missed over 50 measured formation enthalpies by 0.07 to 0.08 eV per atom and 147 volumes by 2.2% on average."}, "notes": ["DFT took every step of the relaxation. No distortion of lower symmetry was looked for, except any that an order of spins or orbitals brings, so the crystal may be unstable against one.", "The values with spin–orbit coupling rest on a further run, with no atom moved and the spins started along c. All the others leave it out. With Pa to Cm we haven't tested the coupling's effect on the formation energy against measurement, and it can differ much between functionals and between programs.", "The hull is built from a list of measured and predicted phases of these elements, in the same method. Most of those were relaxed by a learned potential and then loosely by DFT, which in a few left the potential's cell as it was.", "The density takes Pu's mass number as 244.", "A label such as S1 counts that element's sites, in the structure's order.", "Our list of phases has no other structure of this formula, so none was compared.", "Nearly all the compounds of Fr from which the hull is built are copies of like elements' compounds, so a missing competing phase is likelier than usual.", "A partly filled 5f shell has several states in r²SCAN, and a calculation can end in one that is up to 0.1 eV per atom above the lowest, with another gap and another ranking of the magnetic orders.", "The moments on plutonium are the spins alone, without the orbital moment, which opposes the spin and is usually as large or larger. The real moments on plutonium, and their order, may be quite different, or they may vanish. With five 5f electrons plutonium's real moment is about 1 μB at most, and with six it is zero, so a larger spin here doesn't mean a larger real moment.", "Francium and plutonium have no stable isotopes, so this crystal is radioactive.", "r²SCAN+rVV10 can choose the wrong magnetic order, or give one to a crystal that really has none."], "caution": "Some of these results are doubtful; see the notes after them.", "structure": {"cell": {"a": 4.125, "b": 15.369, "c": 10.494}, "sites": [["Fr", "4c", 0, 0.2586, 0.25], ["Ag", "4c", 0, 0.5446, 0.25], ["Pu", "4a", 0, 0, 0], ["S", "4c", 0, 0.9476, 0.25], ["S", "8f", 0, 0.3868, 0.5371]], "relaxed_in": "r²SCAN+rVV10", "before_relaxation": {"source": "a guess, made by putting other elements into another crystal's structure, with its cell estimated from like compounds, by learned potentials and a fit to DFT's volumes", "space_group": "Cmcm", "cell": {"a": 4.169, "b": 15.796, "c": 10.55}, "sites": [["Fr", "4c", 0, 0.2603, 0.25], ["Ag", "4c", 0, 0.5439, 0.25], ["Pu", "4a", 0, 0, 0], ["S", "4c", 0, 0.9471, 0.25], ["S", "8f", 0, 0.3874, 0.5376]]}}, "values": {"formation_energy_eV_per_atom": -1.417, "energy_above_hull_meV_per_atom": 0, "band_gap_eV": 0.31, "gap_is_direct": false, "least_direct_gap_eV": 0.57, "density_g_per_cm3": 6.7, "volume_Å3_per_atom": 27.72, "magnetic_order": "ferromagnetic", "kind_of_order_is_decided_in_this_method": false, "net_moment_μB_per_formula_unit": 4.0, "formation_energy_with_spin_orbit_eV_per_atom": -1.426, "band_gap_with_spin_orbit_eV": 0.27, "dimensions_of_bonding": 3, "is_polar": false, "nearest_neighbours_Å": {"Ag–S": 2.47, "Pu–S": 2.73, "Fr–S": 3.56}, "neighbours": {"Fr": "8 S (2 at 3.56, 2 at 3.60 and 4 at 3.77 Å)", "Ag": "4 S (2 at 2.47 and 2 at 2.55 Å) and 4 Pu at 3.41 Å [AgS₄ tetrahedron, angles 104 to 129°]", "Pu": "6 S (4 at 2.73 and 2 at 2.74 Å) and 4 Ag at 3.41 Å [PuS₆ octahedron, angles 82 to 98°]", "S1": "2 Ag at 2.55 Å, 2 Pu at 2.74 Å and 2 Fr at 3.56 Å", "S2": "1 Ag at 2.47 Å, 2 Pu at 2.73 Å and 3 Fr (1 at 3.60 and 2 at 3.77 Å)"}, "shortest_distances_of_other_pairs_Å": {"Fr–Ag": 3.88}, "lowest_mixture_of_other_formulas": [{"formula": "Fr2Pu3S6", "space_group": "C2/m", "share_of_atoms": 0.475, "formation_energy_eV_per_atom": -1.9, "structure_is_by_analogy": true}, {"formula": "FrAg3S2", "space_group": "C2/m", "share_of_atoms": 0.333, "formation_energy_eV_per_atom": -0.49, "structure_is_by_analogy": true}, {"formula": "Pu2S5", "space_group": "P4_2/nmc", "share_of_atoms": 0.13, "formation_energy_eV_per_atom": -1.601, "structure_is_by_analogy": true}, {"formula": "Fr2S3", "space_group": "Cmc2_1", "share_of_atoms": 0.062, "formation_energy_eV_per_atom": -0.96, "structure_is_by_analogy": true}], "energy_above_that_mixture_meV_per_atom": -84}, "notes_on_the_results": {"notes": ["Another state ties with parallel spins, which are shown by convention.", "Through its 4 S, Ag shares edges with 4 Pu, and corners with 2 Ag (Ag–S–Ag 108°). Through its 6 S, Pu shares edges with 4 Ag and 2 Pu, and corners with 2 Pu (Pu–S–Pu 146°). That count leaves out Fr.", "The formation energy is relative to bcc Fr (a calculated form, as the solid has never been made), fcc Ag, distorted δ-Pu (not its usual form, antiferromagnetic in r²SCAN+rVV10, unlike the real metal) and orthorhombic S₈.", "The relaxed crystal is itself among the listed phases, one built by analogy with a form of CsAgNpS₃.", "The magnetic order is undecided, since the lowest states are too close to rank with confidence.", "The band gap is indirect, from Γ to the zone-boundary point k = (0.5, 0.5, 0). Both edges of the gap belong to the majority spin. The least direct gap within one spin lies at Γ. r²SCAN puts the filled 5f levels of plutonium too high and the empty ones too low, so the real gap may be much wider than r²SCAN's. Here k is in the reciprocal axes of the conventional cell.", "Spin–orbit coupling changes the gap by at most a third, and on average narrows the direct gaps by under a third of the least one, so the bands are taken not to be inverted by it."]}, "run_times": {"relaxation_and_ground_state": ["r²SCAN+rVV10 single point (12 atoms, 48 k-points, spin-polarised): 2.2 min on 4 vCPUs (Intel Xeon).", "r²SCAN+rVV10 single point, 16 runs (spin-polarised): from 24 s (12 atoms, 80 k-points, light settings) to 5.8 min (48 atoms, 36 k-points, light settings) on 16 vCPUs, summing to 21 min.", "r²SCAN+rVV10 relaxation (12 atoms, 81 k-points, spin-polarised, 7 steps): 2.9 min on 16 vCPUs (Intel Xeon).", "r²SCAN+rVV10 single point with band energies, 3 runs (12 atoms, spin-polarised): from 48 s (48 k-points, bands at 16 k-points) to 72 s (120 k-points, bands at 101 k-points) on 16 vCPUs (Intel Xeon), summing to 3.0 min.", "r²SCAN+rVV10+SOC single point with band energies, 2 runs (12 atoms, 48 k-points): 4.0 min (bands at 16 k-points) and 10 min (with a search for the band edges over many further k-points) on 16 vCPUs (Intel Xeon).", "Together these used 11 vCPU-hours."]}}